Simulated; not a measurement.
{"property": "adsorption energy", "adsorbate": "cod", "adsorbate_name": "1,5-cyclooctadiene", "adsorbate_formula": "C8H12", "surface": "α-cristobalite SiO₂(101) with 4.9 single silanols per nm²", "series": ["Adsorption of cod on the metals, nitrides and oxides that meet in selective deposition, changing the surface"], "definition": "The energy of the slab with one adsorbate, less those of the relaxed clean slab and the free adsorbate, so that a negative one means binding. It has no zero-point, thermal or spin–orbit term.", "method": "Plane-wave PAW DFT, with a dipole correction and Gaussian smearing of 0.01 eV, extrapolated to none. r²SCAN+rVV10 relaxed the slabs at a cutoff of 570 eV with the Γ point. rev-vdW-DF2, RPBE-D3, HSE06-D3 and ωB97M-V are self-consistent single points on those structures, at 510 eV (570 for ωB97M-V). D3 is the dftd3 library's, with zero damping for RPBE and Becke–Johnson damping for HSE06. The free adsorbate is in a box, at Γ, relaxed from a conformer that the learned potential OrbMol chose. The DFT code's cutoffs are the middle of a smooth edge, and its single points have its search for lower electronic states. The slab's runs have no spin, and that with the adsorbate was tested for a magnetic state.", "slab": "The slab was cut from the bulk crystal, with two sheets of tetrahedra. Its lowest layers are held at the bulk's places, and their cut bonds are capped with H. Its top was annealed with the learned potential PET-MAD-S 1.6, and r²SCAN+rVV10 then chose among several forms. Its cell has 64 O, 32 Si and 16 H, and one adsorbate on one side, which is 0.61 per nm².", "search": "The learned potential PET-MAD with D3 and another learned potential proposed poses from 240 starts and 58 further moves. DFT took a few steps in 10 trials, and went on to relax 4. The search was for the whole molecule, and didn't look for its reactions, whose products may lie much lower. Starts were put in contact, so a barrier may lie between the gas and a structure here.", "known_errors": "Against 14 measured energies of small molecules on hydroxylated silica, r²SCAN+rVV10 failed our check. It missed them by 0.51 eV on average (95% of their mean), mostly binding too strongly, and changes between like cases by 0.30 eV (326%). The other methods' errors in the energies were 83% in rev-vdW-DF2, 78% in RPBE-D3, 101% in HSE06-D3 and 93% in ωB97M-V. All but one of those cases set a powder against the best site of a small patch of glass, which has deep hollows and strained Si. They leave out additions across a Si–O bond, by a rule made after the first results. On quartz, the one crystal, r²SCAN+rVV10's error was 5%. In 76 adsorptions of molecules on silicon and, less often, its oxide and nitride, mostly weak ones, the mean differences from our values corrected to CCSD(T) were 8% (0.05 eV) for r²SCAN+rVV10, 10% for rev-vdW-DF2, 12% for ωB97M-V, 15% for RPBE-D3 and 17% for HSE06-D3. In 70 random cases, two searches that were at least as thorough as this one differed by over 0.05 eV in five (by up to 1.2 eV, or about 50%), and in a sixth only one of them found a minimum with the molecule whole. So a lower structure is missed in a few per cent or more. In 25 cases, 1.3 to 2 times the area moved the energy by 0.02 eV on average (1%), and 0.19 at most. In 27 cases on nine crystalline faces, a slab half as thick again moved it by 0.01 eV on average (1%) and 0.08 at most, but on rutile TiO₂(110) the thickness moved it by up to 0.3 eV (12%).", "adsorption_energy_eV": {"r²SCAN+rVV10": -0.76, "rev-vdW-DF2": -0.68, "RPBE-D3": -0.7, "HSE06-D3": -0.82, "ωB97M-V": -0.77}, "agreement": "The 5 functionals agree on the sign. They span 0.14 eV, or 18% of r²SCAN+rVV10's value.", "log10_of_the_desorption_rate_per_s": {"about": "Only an estimate, which takes the binding energy for the barrier. Its prefactor of 1e16 per second is assumed, and could be off by two or three powers of ten. Each 0.1 eV of error in the energy is about another, and r²SCAN+rVV10 mostly binds too strongly, so the true rate is probably higher, and may lie outside the range. A reaction may come first.", "150 °C": {"r²SCAN+rVV10": 7, "range_over_the_functionals": [6, 8]}, "300 °C": {"r²SCAN+rVV10": 9, "range_over_the_functionals": [9, 10]}}, "in_r²SCAN+rVV10": {"geometry": {"about": "A bond here is a distance within 0.4 Å of the sum of two covalent radii, or 0.3 Å with H.", "binding": "No atom of it is within bonding distance of the surface, and it has no ordinary hydrogen bond.", "pair_that_comes_nearest_to_a_bond_ang": {"adsorbate C to surface H": 2.2}, "height_of_its_lowest_C_over_the_outermost_O_ang": 1.24, "largest_move_in_the_slab_but_for_H_ang": {"O": 0.32}, "shortest_distance_to_its_periodic_images_ang": 7.72}, "parts_of_the_energy_eV": {"straining_the_slab": 0.18, "straining_the_adsorbate": 0.01, "joining_the_two_in_those_shapes": -0.95}, "rVV10's_term_within_the_whole_eV": -0.37, "bader_charges_e": {"net_on_the_adsorbate's_atoms": 0.08}, "dipole_of_the_free_adsorbate_debye": 0.25, "shift_of_the_vacuum_level_on_adsorption_eV": -0.44, "structure": {"about": "In Å, from the slab's nearest atom, with z along the outward normal.", "cell_ang": [[12.857, 0.0, 0.0], [-2.052, 12.692, 0.0], [0.0, 0.0, 29.0]], "adsorbate": ["C -3.91 -1.53 2.14", "C -3.21 -2.61 1.77", "C -2.07 -2.72 0.79", "C -0.70 -2.38 1.41", "C -0.50 -1.00 1.96", "C -1.24 0.11 1.81", "C -2.48 0.31 1.00", "C -3.78 -0.09 1.72", "H -4.70 -1.70 2.86", "H -3.49 -3.54 2.25", "H -2.01 -3.76 0.47", "H -2.24 -2.14 -0.11", "H 0.08 -2.59 0.66", "H -0.50 -3.09 2.22", "H 0.38 -0.91 2.60", "H -0.90 0.98 2.36", "H -2.43 -0.22 0.05", "H -2.57 1.36 0.74", "H -3.89 0.52 2.62", "H -4.63 0.17 1.08"], "nearest_atoms_of_the_slab": ["H 0.00 0.00 0.00", "H -4.89 -2.53 0.33", "O -1.81 -5.96 -0.49", "H -2.41 3.45 -0.56", "O -3.95 -0.94 -1.79", "O -3.34 3.43 -0.84", "Si -1.50 -5.20 -1.90", "O -1.45 -0.86 -2.58", "O 0.24 0.38 -0.86", "Si -2.91 -0.20 -2.79", "O -2.81 -4.32 -2.24", "O -0.23 -4.20 -1.79", "O -2.76 1.36 -2.41", "O 0.89 -1.83 -2.26", "O -5.52 -2.60 -0.40", "H 0.18 2.69 -0.38", "H -1.57 -6.89 -0.43", "H -4.28 -6.05 -0.43", "Si 0.07 -0.43 -2.26", "Si -5.22 -1.95 -1.85", "O -0.18 3.58 -0.49", "Si -3.60 2.74 -2.30", "Si 0.80 -3.38 -2.73"]}}, "orbital_levels_from_the_vacuum_eV": {"about": "A thin slab's edges differ from a thick crystal's, and may be those of either face. An empty level within 1.2 eV of the vacuum is left out.", "r²SCAN+rVV10": {"clean_slab_over_the_whole_zone": {"highest_filled": -8.31, "lowest_empty": -1.59}, "free_adsorbate": {"highest_filled": -5.92}, "with_the_adsorbate_on_the_mesh": {"highest_filled": -6.56, "shares_of_those_on_the_adsorbate": [0.92]}}, "HSE06": {"clean_slab_over_the_whole_zone": {"highest_filled": -9.17, "lowest_empty": -1.4}, "free_adsorbate": {"highest_filled": -6.47}, "with_the_adsorbate_on_the_mesh": {"highest_filled": -7.09, "shares_of_those_on_the_adsorbate": [0.92]}}}, "runs_below": "They are those on the slab with its adsorbate, and any that ran out of memory. The references' had like inputs, and are left out with their warnings. The first steps were stopped after six on purpose, which the DFT code can call a failure.", "run_times": ["relaxations with a learned potential, and not DFT (132 atoms): 80 s on one shared H100.", "search for poses with the learned potential PET-MAD-S 1.6.0 and D3 (132 atoms): 1,845 s on 16 vCPUs (AMD EPYC).", "r²SCAN+rVV10 first steps from several poses in the DFT code, 3 runs (132 atoms): 239 to 474 s each on 8 vCPUs (AMD EPYC).", "r²SCAN+rVV10 relaxation, 4 runs (132 atoms): 42 to 308 s each on 8 vCPUs (AMD EPYC).", "r²SCAN+rVV10 single point, 2 runs (132 atoms): 289 to 426 s each on 8 vCPUs (AMD EPYC, Intel Xeon).", "rev-vdW-DF2 and RPBE single points (132 atoms): 69 s on 8 vCPUs (AMD EPYC).", "HSE06 single point (132 atoms): 13 s on one H200.", "ωB97M-V single point (132 atoms): 18 s on one H200."]}